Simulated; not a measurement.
{"property": "binding of a point defect to a dislocation", "host": "BP", "host_structure": "zinc-blende", "dislocation": "30° Shockley partial", "burgers_vector": "1/6⟨112⟩, 1.85 Å long", "line": "⟨110⟩", "glide_plane": "{111}", "core": "B core", "form": "glide set, with its core atoms paired along the line", "defect": "Ga in place of B", "series": ["Substitutes for B, and its vacancy, at the 30° Shockley partial (B core) in BP, by defect", "Ga in place of B at the dislocations of BP, by dislocation"], "definition": "The defect's energy in the perfect crystal less that at its best place found at the core, each over the same cell without it, so that a positive value means attraction. The defect is defined by the atoms added and removed, and may take any shape. The main value has the Fermi level at the middle of each method's own gap, and on each side the charge that HSE06 makes stable there, among those found. The cores' own bands keep their filling.", "cell": "A periodic cell of 576 atoms, 12.8 Å long along the line, has two straight dislocations of opposite sign, joined by a ribbon of intrinsic stacking fault. Each lies 15 Å from the nearest other, and the cell was strained to cancel its mean stress, except along the line. The two cores are chemically unlike, and can carry opposite charges, which shifts each one's electrostatic potential. One dislocation takes the defect.", "method": "Plane-wave PAW DFT in our DFT code, at 0 K, with no vibrations or spin–orbit coupling. Every run has a cutoff of 330 eV (the middle of its fade, and below the program's default for many elements) and Gaussian smearing of 0.01 eV. r²SCAN relaxed the structures, at its own lattice. The values in HSE06 and a dielectric-dependent r²SCAN hybrid (11.4% exact exchange, which is 1/ε∞ in r²SCAN) are single points on those. Each supercell's energy follows our DFT code's search for lower electronic states, magnetic ones included. The reference is a perfect supercell of 576 atoms with the same length along the line. Forces are under 0.02 eV/Å, at the k-point (¼, ¼, ¼). Charged cells have Kumagai and Oba's correction, with r²SCAN's static permittivity (a mean of 8.8), and the two cells are aligned by the potential at the atoms farthest from the cores. A charge counts only where our own test finds its carriers bound to the defect, and not spread through the cell or along a core. A carrier that only a hybrid's own relaxation would trap is missed.", "search": "At the core the learned potential PET-MAD made 62 relaxations, from unlike sites and from random leaps. At each charge of the main search another learned potential relaxed 40 starts. DFT relaxed 15 structures: the lowest of those and some sites picked for their strain or bonding, and at other charges its own lowest and some with a bond opened. The perfect crystal was searched likewise, with 3 in DFT.", "known_errors": "This kind of calculation missed its small check against measurements. In Si, r²SCAN binds neutral O 44% and neutral B 90% more strongly than measured, and neutral Au 53% more weakly, though measurements average over sites. A weaker check of sites, mostly against images of nitride alloys, passed with 9 of 10: in eight cases in GaN, AlN and diamond (four from one experiment) r²SCAN puts the solute on the observed side of the core, as its size alone would, and in GaN it picks the dislocation that gathers more Al, but not the one that gathers more Mg. Binding energies in other hosts, and the charge levels, are unchecked. In 15 repeats, a cell with 1.8 times the atoms changed r²SCAN's binding by 0.025 eV (3%) on average, and by up to 0.08 eV (20%) for a charged dopant in GaAs. In 5, a longer line changed it by 0.016 eV (1%) on average. In 29 random cases, two searches from different seeds, one twice as wide and neither with exchanges of atoms, gave main values within 0.05 eV in 25. For a vacancy and an interstitial in SiC they differed by 0.6 and 0.7 eV (19 and 66%). In 6 cases the energy at some charge differed by over 0.1 eV, so the other charges and the levels are less sure. On 67 bindings in 14 semiconductors, r²SCAN in VASP differed by 0.024 eV (2%) on average, and at most by 0.18 eV (43%), for Cu in InP. That leaves out five in which VASP ended in another spin state, and those in which it gave no value. In 58 tests of r²SCAN, PBEsol and RPBE on small cells, these settings gave forces within 0.5% of those at 600 eV with the default cores.", "charge": {"at_the_core": 0, "in_the_perfect_crystal": 0}, "binding_energy_eV": {"r²SCAN": 0.83, "HSE06": 0.86, "dielectric-dependent r²SCAN hybrid": 0.85}, "agreement": "All find attraction. They span 0.03 eV, or 4% of their mean size.", "by_charge": {"+2": {"r²SCAN at the core": "leaves holes in a band", "r²SCAN in the perfect crystal": "leaves holes in a band"}, "0": {"r²SCAN at the core": "4 P at 2.22–2.25 Å, 0.0 μB", "r²SCAN in the perfect crystal": "4 P at 2.20 Å, 0.0 μB", "binding_eV": {"r²SCAN": 0.83, "HSE06": 0.86}}, "−2": {"r²SCAN at the core": "changes the other dislocation's bonds, probably by passing carriers to it", "r²SCAN in the perfect crystal": "leaves electrons in a band"}}, "charge_levels": {"about": "Transitions between the charges that count, in eV above the perfect crystal's valence edge, so with no shallow, hydrogen-like ones. HSE06 has only the charges that r²SCAN makes stable, or nearly so, in or near its gap, at the core or in the crystal. The core's are given only within the window in which the clean core stays neutral, as judged by the clean array's bands and by opening a bond to trap two carriers.", "r²SCAN": {"crystal's_gap": 1.42, "in_the_perfect_crystal": "none found", "window": [0.15, 1.15], "at_the_core": "none found", "binding_eV_with_the_Fermi_level_at_the_window's_ends": [0.83, 0.83]}, "HSE06": {"crystal's_gap": 1.96, "in_the_perfect_crystal": "none found", "window": [0.16, 1.69], "at_the_core": "none found", "binding_eV_with_the_Fermi_level_at_the_window's_ends": [0.86, 0.86]}}, "by_place": {"about": "r²SCAN's binding at each unlike place that it relaxed, with the charge 0 there and in the perfect crystal.", "columns": ["x from the core's middle (Å)", "y", "the clean site's volume (% over the crystal's)", "nearest atoms", "binding (eV)"], "rows": [[1.5, -2.2, 6.6, "4 P at 2.22–2.25 Å", 0.83], [1.5, -2.2, 5.3, "4 P at 2.21–2.25 Å", 0.75], [-1.3, -2.1, 4.6, "4 P at 2.19–2.26 Å", 0.65], [-1.4, -2.1, 3.4, "4 P at 2.19–2.26 Å", 0.6], [0.1, 0.6, -3.9, "1 B + 3 P at 2.12–2.25 Å", 0.55], [-8.2, 8.3, 0.0, "4 P at 2.19–2.20 Å", 0.0, "between the dislocations"], [-0.8, 3.2, -6.2, "4 P at 2.16–2.20 Å", -0.63]]}, "structures_in_r²SCAN": {"about": "Of the main states. Atoms are given in Å from the guest, with z along the line, and at the core y normal to {111}. The crystal's nearest neighbours are 1.96 Å apart. A Löwdin charge depends on its basis, and suits only a comparison of the two places.", "clean_core": {"period_ang": 6.42, "in_6.42_ang_of_line": {"rings_of_3_4_5_or_7_atoms": {"5": 3}, "atoms_without_their_four_usual_neighbours": {"B bonded to 1 B and 3 P": 2}}, "shortest_and_longest_bonds_ang": {"B–P": [1.9, 2.07], "B–B": [1.89, 1.89]}, "least_and_greatest_bond_angle_deg": [88, 128]}, "at_the_core": {"ang_from_the_core's_middle": 2.6, "side": "away from the extra half-plane (stretched)", "clean_site's_Voronoi_volume_percent_over_the_crystal's": 6.6, "clean_site's_neighbours": {"P": 4}, "electron's_potential_energy_at_the_clean_site_over_the_far_atoms'_eV": -0.1, "nearest_atoms": "4 P at 2.22–2.25 Å", "ang_off_its_site": 0.05, "host_atoms_that_moved_over_0.3_bonds": 0, "Lowdin_charge_e": 0.01, "moment_added_to_the_cell_muB": 0.0, "atoms": ["Ga 0.00 0.00 0.00", "P 1.08 -0.79 -1.77", "P 0.23 2.17 0.44", "P 1.11 -0.78 1.77", "P -2.10 -0.69 -0.39", "B 1.17 2.64 -1.25", "B -2.93 0.01 1.20", "B 0.09 -0.02 3.25", "B 0.08 -0.04 -3.27", "B 0.98 -2.72 1.56", "B -1.92 -2.67 -0.29", "B 2.92 -0.08 -1.55", "B 0.97 -2.73 -1.71", "B 2.95 -0.07 1.71", "B -1.42 2.84 1.29", "P -1.85 -0.64 2.88", "P 0.32 1.94 -2.94"]}, "in_the_perfect_crystal": {"nearest_atoms": "4 P at 2.20 Å", "ang_off_its_site": 0.0, "host_atoms_that_moved_over_0.3_bonds": 0, "Lowdin_charge_e": 0.0, "moment_added_to_the_cell_muB": 0.0, "relaxation_volume_from_the_cell's_pressure_ang3": 14.7, "atoms": ["Ga 0.00 0.00 0.00", "P 1.04 -0.74 1.79", "P 1.04 -0.74 -1.79", "P 0.00 2.20 0.00", "P -2.07 -0.73 0.00", "B 0.01 0.00 -3.26", "B 0.01 0.00 3.26", "B -2.84 0.00 -1.63", "B -2.84 0.00 1.63", "B -0.94 2.68 -1.63", "B -0.94 2.68 1.63", "B 1.89 2.67 0.00", "B -1.89 -2.67 0.00", "B 2.83 -0.01 -1.64", "B 2.83 -0.01 1.64", "B 0.95 -2.67 1.64", "B 0.95 -2.67 -1.64"]}}, "run_times": ["r²SCAN relaxation of the host alone in the dipole's cell, with a search for lower electronic states, in our DFT code (576 atoms): 23 s on one H100.", "a search of a defect's sites and shapes, with the learned potential PET-MAD, 2 runs (576 atoms): 303 to 370 s each on 16 vCPUs (AMD EPYC 9755).", "r²SCAN relaxation of the defect in the dipole's cell, with a search for lower electronic states, in our DFT code, 15 runs (576 atoms): 19 to 31 s each on one H100.", "relaxations with a learned potential, and not DFT, 6 runs (576 atoms): 4 to 10 s each on one shared H100.", "HSE06 single point of the defect in the dipole's cell, with a search for lower electronic states, in our DFT code (576 atoms): 33 s on one H100.", "HSE06 single point of the host alone in the dipole's cell, with a search for lower electronic states, in our DFT code (576 atoms): 33 s on one H100.", "r²SCAN relaxation of carriers that the clean core traps, in the dipole's cell, with a search for lower electronic states, in our DFT code, 2 runs (576 atoms): 23 to 29 s each on one H100.", "dielectric-dependent r²SCAN hybrid single point of the defect in the dipole's cell, with a search for lower electronic states, in our DFT code (576 atoms): 41 s on one H100.", "dielectric-dependent r²SCAN hybrid single point of the host alone in the dipole's cell, with a search for lower electronic states, in our DFT code (576 atoms): 44 s on one H100.", "r²SCAN relaxation of the host alone in the perfect supercell, with a search for lower electronic states, in our DFT code (576 atoms): 20 s on one H100.", "r²SCAN relaxation of the defect in the perfect supercell, with a search for lower electronic states, in our DFT code, 3 runs (576 atoms): 18 to 21 s each on one H100.", "HSE06 single point of the defect in the perfect supercell, with a search for lower electronic states, in our DFT code (576 atoms): 33 s on one H100.", "HSE06 single point of the host alone in the perfect supercell, with a search for lower electronic states, in our DFT code (576 atoms): 32 s on one H100.", "dielectric-dependent r²SCAN hybrid single point of the defect in the perfect supercell, with a search for lower electronic states, in our DFT code (576 atoms): 41 s on one H100.", "dielectric-dependent r²SCAN hybrid single point of the host alone in the perfect supercell, with a search for lower electronic states, in our DFT code (576 atoms): 41 s on one H100."]}